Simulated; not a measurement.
{"material": "Ruddlesden–Popper Sr₄Hf₃O₁₀, as a (001) film at +2% biaxial strain", "wanted": "its permittivity, soft modes and gap, as a capacitor's dielectric", "series": ["Ruddlesden–Popper Sr₄M₃O₁₀, as a (001) film at +2% biaxial strain: M changes", "Ruddlesden–Popper Srₙ₊₁HfₙO₃ₙ₊₁, as a (001) film at +2% biaxial strain: n changes", "Ruddlesden–Popper Sr₄Hf₃O₁₀, as a (001) film under biaxial strain: the strain changes", "Ruddlesden–Popper A₄Hf₃O₁₀, as a (001) film at +2% biaxial strain: A changes"], "method": "Plane-wave PAW DFT in VASP 6.6.1 (a patched build, r10), at 0 K and without spin, in a neutral periodic cell, Sr₈Hf₆O₂₀. It has a cutoff of 600 eV, mostly the GW potentials, a correction for Pulay stress, and 16 k-points, moved a quarter of a step off Γ. The learned potential PET-MAD searched for distortions from 33 shaken starts, and PBEsol relaxed its lowest 3 minima and went on from the lowest. Each functional relaxed the atoms and the lattice itself, and went on downhill wherever a vibration at Γ was unstable, alone or with a strain, whose stiffness was taken from the learned potential. So only distortions with this cell's period were tried. The film is a bulk cell with no surfaces, which can stretch and shear out of its plane. Its strain is counted from the stress-free cell's lattice in the same functional, made tetragonal at its own volume, and is positive in tension. Force constants are by central differences: along all 99 directions in PBEsol, and along the soft and polar ones (21 in r²SCAN+rVV10 and 22 in the LDA) in the others, with PBEsol's between the rest. Optical permittivities and Born charges are by perturbation theory, which VASP doesn't have for meta-GGAs. So each permittivity that is labelled r²SCAN+rVV10 has that functional's structure and forces, but PBEsol's optical part and Born charges on that structure. For fields of 1 MV/cm, the atoms are relaxed at fixed strain under the field's forces on their zero-field Born charges, with the symmetry that the field leaves. Gaps are on a finer mesh through Γ. A hybrid's is for the r²SCAN+rVV10 structure, as PBEsol's gap there plus the hybrid's change from it on a coarse mesh. The dielectric-dependent hybrid is PBE0 with its share of exact exchange set to 1 over PBEsol's mean optical permittivity there.", "definitions": "Permittivities are relative and at fixed strain, for one domain with classical ions at 0 K, and have no part from moving walls, hopping defects or carriers. a, b and c are the conventional axes of the ideal Ruddlesden–Popper structure, as this cell deforms them. Where it shears them, values along a, b and c are along the three perpendicular directions that lie nearest to them. A mean is a third of the trace. A numerical range is for every force constant being 0.1 eV/Å² stiffer or softer, and a permittivity is given as over a value where a direction that carries a dipole is too flat to resolve. The permittivity between two fields is the change in electric displacement over the change in field, each applied to the relaxed cell. An axis's soft mode is the lowest transverse vibration that gives at least a tenth of the ions' permittivity along it, or else the one that gives most. Where several give about a tenth, a slight change in the forces can change which that is. Even with no strain, a film's plane can split equal vibrations, and so their share. A negative frequency is an imaginary one. A polar distortion is one that allows a polarisation which the ions on their ideal sites wouldn't, and may be only a dopant's off-centring. Shifts are from the nearest ideal sites, less the anions' mean shift. Their polarisation has no part from the electrons, and includes that of the atoms that move around a dopant or vacancy, which isn't ferroelectricity. Space groups hold within 0.012 Å, and coordinations are Hoppe's effective ones. A cell's framework is the bonds of the cations on Hf's sites, up to 1.3 times each one's mean length. The cell counts as its phase while it keeps most of the ideal framework's bonds, gains few others, and keeps roughly its shape, so it may be tilted, distorted, or rebuilt around a dopant.", "known_errors": ["Against measurements, where the first method is judged by marks that were set beforehand. In these checks alone, a cell with any polar distortion counts as having a 1/ε of 0, since none of the measured crystals is ferroelectric.", "1/ε of zirconates, hafnates, scandates and like perovskites at room temperature, in r²SCAN+rVV10, PBEsol and the LDA: 22 values are off by a mean 10%, 13% and 11%, or with signs −2.5%, −8% and −2.3% (mark 20%). That passes.", "1/ε between undoped oxides or their axes, in r²SCAN+rVV10, PBEsol and the LDA: 20 changes are off by 23%, 24% and 26% of their mean size (mark 50%); the sign is right in 20, 20 and 20 of 20 (mark 80%). That passes. Scored again afterwards, with each polar cell's own permittivity: 20 changes are off by 24%, 26% and 26% of their mean size; the sign is right in 20, 19 and 20 of 20.", "Anatase's soft mode under strain, with no measurement on strained rutile, in r²SCAN+rVV10, PBEsol and the LDA: 3 changes are off by 113%, 121% and 62% of their mean size (mark 50%); the sign is right in 3, 3 and 3 of 3 (mark 100%). That misses.", "The permittivity in a field has no check against measurements for such oxides.", "Undoped oxides' soft modes at room temperature, in r²SCAN+rVV10, PBEsol and the LDA: 11 values are off by a mean 17%, 27% and 15%, or with signs −14%, −27% and −9% (mark 15%). That misses.", "Lattice constants from rutile to RuO₂, IrO₂ and SnO₂, in r²SCAN+rVV10, PBEsol and the LDA: 6 changes are off by 10%, 17% and 16% of their mean size (mark 20%); the sign is right in 6, 6 and 6 of 6 (mark 100%). That passes.", "Undoped oxides' lattice constants at room temperature, in r²SCAN+rVV10, PBEsol and the LDA: 12 values are off by a mean 0.2%, 0.3% and 1.2%, or with signs −0.2%, −0.3% and −1.2% (mark 0.5%). That passes.", "Undoped oxides' optical permittivity, which for the first method is PBEsol's on its structure, in r²SCAN+rVV10, PBEsol and the LDA: 7 values are off by a mean 15%, 16% and 15%, or with signs 15%, 16% and 15% (mark 10%). That misses.", "Undoped oxides' gaps, mostly optical ones, in HSE06, the dielectric-dependent hybrid, r²SCAN+rVV10, PBEsol and the LDA: 18 values are off by a mean 8%, 6%, 29%, 42% and 40%, or with signs −2.6%, 3.0%, −29%, −42% and −40% (mark 10%); 11 changes are off by 38%, 20%, 38%, 48% and 43% of their mean size (mark 50%); the sign is right in 10, 11, 10, 9 and 10 of 11 (mark 80%). That passes.", "A ferroelectric cell's permittivity is that of one frozen domain. So a dopant or strain that makes it more polar can lower it here, and yet raise it at room temperature, by bringing the Curie point nearer. No such permittivity has a check against measurements.", "A finer k-mesh moved a soft mode's force constant by up to 0.1 eV/Å² in rutile, anatase and SrTiO₃, which is about 3% of a permittivity of 100, and 30% of one of 1,000. Equivalent axes can differ by as much. Four cases were repeated whole on finer meshes, which moved their gaps by under 1%.", "In the first 63 repeats in Quantum ESPRESSO, with other potentials, PBEsol's 1/ε differed by a median 3%. Soft crystals differed more: KTaO₃'s permittivity was about 330 here and 2,500 there, and BaO's 109 and 75.", "The learned potential slightly favours polar forms. Of the first 135 cells that were searched again from another seed, two ended lower, by 1 and 4 meV per formula unit. "], "static_permittivity_normal_to_the_film": {"r²SCAN+rVV10": 17.9, "PBEsol": 18.8, "LDA": 17.8}, "static_permittivity_along_a_b_c": {"r²SCAN+rVV10": [47.2, 47.2, 17.9], "PBEsol": [42.6, 42.6, 18.9], "LDA": [36.8, 36.8, 17.8]}, "mean_static_permittivity": {"r²SCAN+rVV10": 37.4, "PBEsol": 34.7, "LDA": 30.4}, "principal_static_permittivities": {"r²SCAN+rVV10": [17.9, 26.9, 67.5], "PBEsol": [18.8, 30.4, 54.8], "LDA": [17.8, 27.5, 46.1]}, "optical_permittivity_along_a_b_c": {"PBEsol": [4.27, 4.27, 4.23], "LDA": [4.29, 4.29, 4.25]}, "normal to the film": {"static_permittivity's_numerical_range": {"r²SCAN+rVV10": [17.6, 18.2], "PBEsol": [18.5, 19.2], "LDA": [17.5, 18.1]}, "permittivity_between_fields_of_±1_MV_per_cm": {"r²SCAN+rVV10": 17.9, "PBEsol": 18.9, "LDA": 17.9}, "polarisation_gained_in_each_field_uC_per_cm2": {"r²SCAN+rVV10": [1.5, 1.5], "PBEsol": [1.58, 1.58], "LDA": [1.49, 1.49]}, "energy_stored_in_each_field_J_per_cm3": {"r²SCAN+rVV10": [0.75, 0.75], "PBEsol": [0.79, 0.79], "LDA": [0.75, 0.75]}}, "soft_mode_along_a_b_c_per_cm": {"r²SCAN+rVV10": [43, 43, 141], "PBEsol": [90, 90, 123], "LDA": [109, 109, 144]}, "its_share_of_the_ions'_permittivity": {"r²SCAN+rVV10": [0.15, 0.15, 0.12], "PBEsol": [0.21, 0.21, 0.15], "LDA": [0.31, 0.31, 0.13]}, "the_cell's_lowest_and_highest_optical_vibration_per_cm": {"PBEsol": [52, 776]}, "gap_eV": {"r²SCAN+rVV10": 4.48, "PBEsol": 3.92, "LDA": 3.91, "HSE06": 5.55, "dielectric-dependent hybrid": 6.15}, "dielectric-dependent_hybrid's_share_of_exact_exchange": 0.235, "space_group": {"r²SCAN+rVV10": "P2_1/c", "PBEsol": "P2_1/c", "LDA": "P2_1/c"}, "a_b_c_A": {"r²SCAN+rVV10": [4.161, 4.161, 28.541], "PBEsol": [4.16, 4.16, 28.471], "LDA": [4.125, 4.125, 28.209]}, "angles_deg": {"r²SCAN+rVV10": [90.2, 90.2, 90.0], "PBEsol": [90.3, 90.3, 90.0], "LDA": [90.3, 90.3, 90.0]}, "volume_per_formula_unit_A3": {"r²SCAN+rVV10": 247.07, "PBEsol": 246.41, "LDA": 239.94}, "mean_polar_shift_of_Hf_along_a_b_c_A": {"r²SCAN+rVV10": [0.0, 0.0, 0.0], "PBEsol": [0.0, 0.0, 0.0], "LDA": [0.0, 0.0, 0.0]}, "mean_angle_at_the_anions_that_join_octahedra_deg": {"r²SCAN+rVV10": 160.9, "PBEsol": 159.3, "LDA": 158.4}, "as_a_film": {"normal_along_a_b_c": [0.0, 0.0, 1.0], "mean_stress_in_the_plane_GPa": {"r²SCAN+rVV10": 5.4, "PBEsol": 5.2, "LDA": 5.6}, "energy_over_the_stress-free_cell_meV_per_formula_unit": {"r²SCAN+rVV10": 161.0, "PBEsol": 156.8, "LDA": 162.9}}, "what_explains_them_in_r²SCAN+rVV10": {"by_element": {"Sr": {"mean_bond_A": 2.681, "shortest_bond_A": 2.406, "coordination": 7.5, "largest_shift_A": 0.14, "mean_PBEsol_born_charge_along_a_b_c_e": [2.45, 2.45, 2.56]}, "Hf": {"mean_bond_A": 2.09, "shortest_bond_A": 2.05, "coordination": 6.0, "largest_shift_A": 0.11, "mean_PBEsol_born_charge_along_a_b_c_e": [5.61, 5.61, 5.45]}, "O": {"largest_shift_A": 0.43, "mean_PBEsol_born_charge_along_a_b_c_e": [-2.66, -2.66, -2.66]}}, "framework's_bonds": {"ideal": 36, "lost": 0, "new": 0}, "valence_edge": {"over_the_mean_potential_at_the_oxygen_cores_eV": 121.52, "elements'_shares": {"O": 0.95}}, "conduction_edge": {"over_the_mean_potential_at_the_oxygen_cores_eV": 126.0, "elements'_shares": {"Hf": 0.82, "Sr": 0.13, "O": 0.05}}}, "changes": {"from": "Ruddlesden–Popper Sr₄Hf₃O₁₀, as a (001) film at 0% biaxial strain", "1000 over the static permittivity normal to the film": {"r²SCAN+rVV10": 2.9, "PBEsol": 3.5, "LDA": 4.2, "methods_agree_on_the_sign": "yes"}, "1000 over the mean static permittivity": {"r²SCAN+rVV10": -13.4, "PBEsol": -9.2, "LDA": -8.1, "methods_agree_on_the_sign": "yes"}, "the permittivity between fields of ±1 MV/cm normal to the film": {"r²SCAN+rVV10": -1.0, "PBEsol": -1.3, "LDA": -1.3, "methods_agree_on_the_sign": "yes"}, "the gap, in eV": {"r²SCAN+rVV10": -0.28, "PBEsol": -0.25, "LDA": -0.26, "HSE06": -0.28, "dielectric-dependent hybrid": -0.28, "methods_agree_on_the_sign": "yes"}}, "run_times": ["a search with the learned potential PET-MAD, 2 runs (34 atoms): 159 to 201 s each on 16 vCPUs (AMD EPYC, Intel Xeon).", "PBEsol relaxation in VASP, 8 runs (34 atoms): 277 to 586 s each on 32 vCPUs (AMD EPYC, Intel Xeon).", "PBEsol forces on displaced atoms in VASP, 10 runs (34 atoms): 1,039 to 2,181 s each on 32 vCPUs (AMD EPYC, Intel Xeon).", "r²SCAN+rVV10 relaxation in VASP, 2 runs (34 atoms): 833 to 1,050 s each on 32 vCPUs (AMD EPYC).", "PBEsol permittivity and Born charges by perturbation theory in VASP, 3 runs (34 atoms): 1,772 to 2,130 s each on 32 vCPUs (AMD EPYC).", "r²SCAN+rVV10 forces on displaced atoms in VASP, 13 runs (34 atoms): 586 to 1,396 s each on 32 vCPUs (AMD EPYC, Intel Xeon).", "r²SCAN+rVV10 relaxation under constant forces in VASP, 2 runs (34 atoms): 691 to 1,870 s each on 32 vCPUs (Intel Xeon).", "r²SCAN+rVV10 levels on a fine mesh in VASP (34 atoms): 267 s on 32 vCPUs (AMD EPYC).", "PBEsol relaxation under constant forces in VASP (34 atoms): 531 s on 32 vCPUs (AMD EPYC).", "PBEsol levels on a fine mesh in VASP, 3 runs (34 atoms): 162 to 182 s each on 32 vCPUs (AMD EPYC, Intel Xeon).", "LDA relaxation in VASP, 2 runs (34 atoms): 630 to 674 s each on 32 vCPUs (AMD EPYC, Intel Xeon).", "LDA forces on displaced atoms in VASP, 7 runs (34 atoms): 262 to 1,385 s each on 32 vCPUs (AMD EPYC).", "LDA permittivity and Born charges by perturbation theory in VASP (34 atoms): 2,574 s on 32 vCPUs (Intel Xeon).", "LDA relaxation under constant forces in VASP (34 atoms): 288 s on 32 vCPUs (AMD EPYC).", "LDA levels on a fine mesh in VASP (34 atoms): 212 s on 32 vCPUs (AMD EPYC).", "HSE06 single point in VASP, 2 runs (34 atoms): 1,574 to 2,750 s each on 32 vCPUs (AMD EPYC, Intel Xeon).", "dielectric-dependent hybrid single point in VASP (34 atoms): 1,997 s on 32 vCPUs (AMD EPYC)."]}